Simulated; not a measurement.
{"formula": "BaCe(CO3)2F", "space_group": "R-3m", "property": "band gap", "method": {"name": "HSE06, without phonons or spin–orbit coupling", "program": "dft", "known_error": "We have no test on such magnets, and in our tests on 44 magnetic insulators of 3d metals HSE06 missed the measured gap by 0.7 eV on average."}, "notes": ["The least direct gap is taken within one spin.", "Coordinates of k are in the reciprocal axes of the conventional cell.", "The remaining notes are on the crystal's structure and ground state.", "r²SCAN+U can choose the wrong magnetic order, or give one to a crystal that really has none."], "caution": "The crystal's structure or ground state is in some doubt; see the notes after the results.", "structure": {"cell": {"a": 5.078, "c": 38.152}, "sites": [["Ba", "3a", 0, 0, 0], ["Ba", "3b", 0, 0, 0.5], ["Ce", "6c", 0, 0, 0.2449], ["C", "6c", 0, 0, 0.1075], ["C", "6c", 0, 0, 0.3734], ["O", "18h", 0.1459, 0.8541, 0.3727], ["O", "18h", 0.1457, 0.8543, 0.1066], ["F", "6c", 0, 0, 0.1837]], "relaxed_in": "r²SCAN+U (U = 1 eV on Ce)", "starting_structure": "a measured one from the Crystallography Open Database"}, "values": {"band_gap_eV": 4.57, "gap_type": "indirect", "valence_top_at": "zone-boundary point k = (0, 0.5, 1)", "conduction_bottom_at": "Γ", "least_direct_gap_eV": 4.65, "least_direct_gap_at": "Γ", "sizes_of_the_largest_moments_within_atomic_spheres_μB": {"Ce": 0.94}}, "ground_state": {"method": "r²SCAN+U", "program": "dft", "energy_above_hull_meV_per_atom": 2, "band_gap_eV": 1.95, "magnetic_order": "ferromagnetic", "kind_of_order_is_decided_in_this_method": false}, "notes_on_the_results": {"notes": ["Both edges belong to the majority spin.", "The remaining notes are on the crystal's structure and ground state.", "The magnetic order is undecided, since the lowest states are too close to rank with confidence."]}, "run_times": {"this_property": ["HSE06 single point with band energies (22 atoms, 32 k-points, bands at 1 k-point, spin-polarised): 2.9 min on 16 vCPUs (AMD EPYC)."]}}